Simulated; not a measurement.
{"formula": "Pm2O3", "space_group": "Ia-3", "property": "dielectric response", "method": {"name": "r²SCAN perturbation theory, at 0 K", "program": "our DFT code", "known_error": "In our tests against measurements, in r²SCAN, electronic permittivities of main-group and closed-shell compounds were typically 4% too high (65 crystals), and static ones under 20 were 4% off (85, mostly measured at room temperature); in oxides with 4f in the core, three electronic ones were within 7% and four static ones under 30 were 1 to 22% off."}, "notes": ["The indices and the reflectance, at normal incidence, hold well below the gap and above the vibrations, and the polarisability is by Clausius and Mossotti's relation.", "Tensors have x along a and y in the plane of a and b, and a Born tensor is that of the atom at its site's listed position, with a row for each direction of the field. An element's sites are numbered in the structure's order.", "The listed frequencies are harmonic, at Γ and transverse, with each degenerate set given once. Stability away from Γ wasn't calculated.", "The remaining notes are on the crystal's structure and ground state.", "Pm is calculated as trivalent, with its 4f electrons held in the core, so their moment and levels are left out. Its PAW file is pslibrary's, regenerated with an added f projector that was set by agreement with VASP.", "The gap in r²SCAN is usually too narrow, but the 4f levels that are left out, above all Pr's and Tb's, can really lie inside a wide gap, and make the real one narrower still."], "values": {"static_permittivity": 14.1, "electronic_permittivity": 3.95, "ionic_permittivity": 10.2, "refractive_index": 1.99, "principal_refractive_indices": [1.988, 1.988, 1.988], "birefringence": 0.0, "reflectance_below_the_gap": 0.109, "electronic_polarisability_Å3_per_formula_unit": 9.94, "static_permittivity_tensor": [[14.1, 0, 0], [0, 14.1, 0], [0, 0, 14.1]], "electronic_permittivity_tensor": [[3.95, 0, 0], [0, 3.95, 0], [0, 0, 3.95]], "born_charges_e": [{"site": "Pm1", "mean": 3.99, "tensor": [[3.99, -0.53, -0.51], [-0.51, 3.99, -0.53], [-0.53, -0.51, 3.99]]}, {"site": "Pm2", "mean": 3.79, "tensor": [[3.59, 0, 0], [0, 3.7, 0.37], [0, 0.4, 4.06]]}, {"site": "O", "mean": -2.56, "tensor": [[-2.47, 0, 0.26], [0.04, -2.39, -0.27], [0.22, -0.17, -2.82]]}], "infrared_active_frequencies_cm-1": [86, 115, 126, 133, 147, 184, 225, 259, 288, 302, 321, 334, 371, 418, 440, 527], "permittivity_that_each_adds": [0.07, 0.0, 0.05, 0.13, 0.02, 0.05, 0.0, 5.35, 0.81, 0.67, 0.27, 2.35, 0.23, 0.06, 0.02, 0.09], "other_optical_frequencies_cm-1": [79, 95, 96, 100, 120, 139, 149, 175, 180, 185, 186, 278, 292, 296, 307, 317, 330, 342, 359, 365, 365, 368, 387, 405, 412, 433, 476, 505, 536, 543, 552, 557], "highest_polar_longitudinal_frequency_cm-1": 575}, "structure": {"cell": {"a": 11.032}, "sites": [["Pm", "8a", 0, 0, 0], ["Pm", "24d", 0.2811, 0, 0.25], ["O", "48e", 0.1001, 0.1407, 0.6288]], "relaxed_in": "r²SCAN", "starting_structure": "a calculated one from the Materials Project"}, "ground_state": {"method": "r²SCAN", "program": "our DFT code", "energy_above_hull_meV_per_atom": 0, "magnetic_order_without_4f_moments": "none"}, "notes_on_the_results": {"notes": ["Of the 10.2 that the ions add to the mean permittivity, 5.35 comes from the vibration at 259 cm⁻¹ (kinetic energy 88% O and 12% Pm), 2.35 from that at 334 cm⁻¹ (94% O) and 0.81 from that at 288 cm⁻¹ (91% O). The lowest vibration that adds 0.1 or more is at 133 cm⁻¹ (98% Pm), and adds 0.13. The polar vibrations' mean frequency, weighted by what each adds and taken over inverse squares, is 273 cm⁻¹. That leaves out those under 126 cm⁻¹, which together add only 0.07.", "The lowest optical vibration's kinetic energy is 95% Pm, and the highest one's 98% O.", "The structure's symmetry forbids piezoelectricity."]}, "run_times": {"this_property": ["Our DFT code, r²SCAN DFPT Γ-point phonons, permittivity and Born charges with their ground state (40 atoms, 3×3×3 k-mesh): 13 min on 16 vCPUs (AMD EPYC)."]}}